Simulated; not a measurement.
{"reaction": "[Cu(NO₃)₃(H₂O)₃]⁻ + e⁻ ⇌ [Cu(NO₃)₃(H₂O)]²⁻ + 2 H₂O", "what": "Reduction of Cu(II) with 3 × nitrate, at a net charge of −1, to Cu(I), with no proton", "ligand": {"name": "nitrate", "as_a_neutral_molecule": "HNO₃", "SMILES_without_its_movable_protons,_and_with_its_donors_numbered": "[O-:1][N+]([O-:2])=[O:3]"}, "about": "An equilibrium in water at 25 °C and infinite dilution, of the sort that decides what wet etches, cleans and polishes dissolve and keep in solution. A complex here has one central atom, and is given in its lowest form found, with whatever number of bound waters that has. Ions and ligands are crossed to fill series, so many of these species would really precipitate, polymerise or react further, or form too slowly to be seen, and none of that is considered.", "series": ["Reduction of M(II) with 3 × nitrate, at a net charge of −1, to M(I), with no proton", "Reduction of Cu(II) with 3 × L, at a net charge of −1, to Cu(I), with no proton", "Reduction of Cu(II) with n × nitrate, at a net charge of +2 − n, to Cu(I), with no proton", "Reduction of Cu(II) with 3 × nitrate, at a net charge of q, to Cu(I), with no proton"], "method": {"solvent": "There are two models of the water, both inside a continuum. The fuller one gives each solute 12 explicit outer waters, beyond any that are bound to its centre. The other has no outer waters. The continuum has no hydrogen bonds, and hydrates small or highly charged ions too weakly, so without outer waters a reaction that neutralises charge is often too favourable by many powers of ten.", "structures": "The learned potential OrbMol-v2, with a cheap continuum and corrections from DFT, searched the number of bound waters, the donors, the protons' places, the shape and the conformation. The lowest forms were then relaxed in B3LYP-D4 by PySCF, in C-PCM water with SMD's radii, with def2-SVP on H to F, def2-TZVP on heavier atoms (less the main groups' f functions), and diffuse functions on N, chalcogens and halogens. They were ranked by their free energy in ωB97M-V, the main method, less 8 kJ/mol for each bound water, which is our estimate of its gain from outer waters. The lowest was given outer waters, as were any close second and any likely form with one or two more bound waters, which may last only among outer ones. The lowest of those was then taken, by that method and the potential's vibrations, or by DFT's own where those were in doubt. It's used in every method. The model with no outer waters uses the form from which that cluster was begun, which needn't be its own lowest. Except under its clusters, a species is described below as it is with no outer waters.", "outer_waters": "The learned potential searched about 250 arrangements of the outer waters on that form, and B3LYP-D4 relaxed the whole of the likeliest cluster in which the solute keeps its protons and ligands. Its vibrations are from one-sided differences of DFT's forces, less the potential's estimate of their anharmonic error. A solute X has the chemical potential of X(H₂O)₁₂, less that of (H₂O)₁₂ at a twelfth of the liquid's concentration. One minimum so stands for the liquid's many arrangements. Bound waters may come off as it relaxes, which leaves more than 12 outer ones, and those further ones are subtracted at water's own chemical potential. The solute's conformation isn't searched again among the waters, so it may keep an inner hydrogen bond that they would really open. A free ligand, or an ion with only water's ligands, usually has the mean of two or three independent searches. Any CCSD(T) value with outer waters is ωB97M-V's, plus what CCSD(T) changes in the reaction without them, in which each proton is for this counted as H₃O⁺ less H₂O. There is none if a species has another form among the waters.", "free_energies": "All methods share the terms for nuclear motion: a rigid rotor with B3LYP-D4's unscaled harmonic vibrations, from differences of its forces, with Grimme's free-rotor entropy for modes under about 100 cm⁻¹. Small imaginary wavenumbers, which waters' nearly free turns often give, count as real. The terms include the spin's multiplicity and the symmetry number, which for a complex and its clusters is that of its donors on the nearest ideal polyhedron, halved if it's chiral and its ligand isn't. A linear complex has the whole molecule's, if that is larger. Other forms, conformers and orbital degeneracy aren't counted. Solutes are at 1 mol/L, and water is the pure liquid.", "stand_ins": "So it searched again, with a closed-shell element standing in for the centre, for the forms and outer waters of [Cu(NO₃)₃(H₂O)₂]⁻. DFT relaxed both results with the real element, and the second was taken if it was clearly lower or a new form.", "energies": "Final energies are single points by PySCF, in the def2-TZVPD basis with density fitting, in SMD's continuum of water at 25 °C, with SMD18's radii for Br and I and at least 2 Å for each metal. Elements past Kr have def2's scalar-relativistic core potentials, and there is no other relativity, no spin–orbit coupling and no counterpoise correction. The second continuum is C-PCM, with 1.2 times the van der Waals radii (1.32 Å for H, and at least 2.4 Å for metals) and no surface tensions. The values in a vacuum are on the same structures. There most ions with two or more negative charges don't bind their last electrons, which only the basis holds in. Open shells are unrestricted. Several fillings of the centre's open shell were tried where its levels lie close.", "water": "With outer waters, a water molecule's chemical potential is the step from (H₂O)₁₂ to (H₂O)₁₃, by the means of about 16 searches of each. Without them, it's that of one molecule in the continuum, at 55.34 mol/L.", "protons": "With outer waters, the proton's chemical potential is calculated, as the step from (H₂O)₁₂ to H⁺(H₂O)₁₂. Without them it isn't calculated: its hydration free energy is −1112.5 kJ/mol, which Tissandier and colleagues derived from measurements (as given by Kelly, Cramer and Truhlar, J. Phys. Chem. B 111, 408).", "electrons": "The electron is at the standard hydrogen electrode, with H₂ gas at 1 bar calculated in the same method.", "properties": "Charges, spins and Wiberg's bond orders are of ωB97M-V's orbitals in SMD, in intrinsic atomic orbitals that are built on the free atoms' Hartree–Fock orbitals. The frontier levels are that calculation's too, where the lowest empty one is often a diffuse state, and the dipole is about the centre of mass.", "tests": "Of 464 species that were searched again with twice the starts, 13 came out over 14 kJ/mol lower with outer waters, which is 2.5 powers of ten in a constant, and 13 as much higher. The largest fall was 25 kJ/mol. Of 925 searches of outer waters on ions that had several, 1 ended over 25 kJ/mol above their middle one, or the lower of two. Such a stray is left out, but wouldn't be noticed in a complex with a ligand, which nearly always has only one. In 189 reactions with no outer waters, ωB97M-V/def2-QZVPPD was 2.9 kJ/mol from the main method on average (4.2% of their free energies' mean size). In 189 reactions with no outer waters, ωB97M-V by Psi4 was 0.9 kJ/mol from the main method on average (1.3% of their free energies' mean size).", "runs": "The runs below include those on rival forms, whose warnings needn't apply to the forms that are used."}, "results": [{"model": "with 12 outer waters", "equation": "[Cu(NO₃)₃(H₂O)₃]⁻ + e⁻ ⇌ [Cu(NO₃)₃(H₂O)]²⁻ + 2 H₂O", "known_error": "Against 76 potentials that were measured, or follow from measured constants, ωB97M-V's values with 12 outer waters were 0.20 V off on average (34% of their mean size), with a mean error of +0.12. The other methods' average misses were: PBE0-D3(BJ) 0.19, r²SCAN-D4 0.31, CCSD(T) 0.08 (on 12). Between like-charged cases that differ only in the ion or the ligand, the 104 changes were off by 35% of their measured mean size, and 96% of the 83 of 0.2 V or more had the right sign. Within one oxidation state, the 46 changes were off by 14% of their measured mean size, and 100% of the 35 of 0.2 V or more had the right sign. The check of ωB97M-V, whose marks were 0.3 V, 50% and 85%, was passed. For the 4 with this case's charges, the mean error was +0.44. For the 12 with this ion, the mean error was −0.09, with a standard deviation of 0.09. Too few have this ligand to give an error for those.", "scatter": "Independent searches of one solute's outer waters scatter by about 6 kJ/mol, which here is a standard deviation of about 0.08 in the value.", "standard potential against the hydrogen electrode, in V": {"ωB97M-V": 0.1, "PBE0-D3(BJ)": 0.16, "r²SCAN-D4": -0.06}, "agreement": "The 3 methods differ in sign, and span 0.22, or 220% of ωB97M-V's value. They share the structures and the model of the water, whose errors aren't in that spread."}, {"model": "with no outer waters", "equation": "[Cu(NO₃)₃(H₂O)₂]⁻ + e⁻ ⇌ [Cu(NO₃)₃]²⁻ + 2 H₂O", "known_error": "Against 76 potentials that were measured, or follow from measured constants, ωB97M-V's values with no outer waters were 0.47 V off on average (83% of their mean size), with a mean error of +0.43. The other methods' average misses were: PBE0-D3(BJ) 0.36, r²SCAN-D4 0.27, LC-ωPBE-D3(BJ) 0.44, CCSD(T) 0.29 (on 12). Between like-charged cases that differ only in the ion or the ligand, the 104 changes were off by 29% of their measured mean size, and 99% of the 83 of 0.2 V or more had the right sign. Within one oxidation state, the 46 changes were off by 18% of their measured mean size, and 100% of the 35 of 0.2 V or more had the right sign. The check of ωB97M-V, whose marks were 0.3 V, 50% and 85%, was missed. For the 4 with this case's charges, the mean error was +0.18. For the 12 with this ion, the mean error was +0.38, with a standard deviation of 0.18. Too few have this ligand to give an error for those.", "standard potential against the hydrogen electrode, in V": {"ωB97M-V": 0.51, "PBE0-D3(BJ)": 0.31, "r²SCAN-D4": 0.06, "LC-ωPBE-D3(BJ)": 0.58}, "agreement": "The 4 methods agree in sign, and span 0.52, or 102% of ωB97M-V's value. They share the structures and the model of the water, whose errors aren't in that spread.", "in_another_continuum": {"ωB97M-V in C-PCM": 0.46}}], "free_energy's_parts_kJ_per_mol, with H₂ as the reductant": {"ωB97M-V energy in a vacuum": 1648.6, "ωB97M-V SMD solvation": -496.7, "the protons' cited hydration": -1112.5, "B3LYP-D4 nuclear motion, with spin and symmetry": -88.4, "total with no outer waters": -49.0, "ωB97M-V change to the model with outer waters": 39.2, "total with 12 outer waters": -9.8}, "species": [{"species": "[Cu(NO₃)₃(H₂O)₂]⁻", "spin": "doublet", "spins_tried": ["doublet"], "ωB97M-V_⟨S²⟩": 0.752, "coordination_number": 5, "shape": "square pyramidal", "opposite_each_other": ["H₂O and O of NO₃", "O of NO₃ and O of NO₃"], "bonds_to_the_centre": [{"donor": "O of NO₃", "B3LYP-D4_lengths_Å": [1.997, 2.029, 2.033], "ωB97M-V_bond_orders": [0.21, 0.19, 0.19]}, {"donor": "H₂O", "B3LYP-D4_lengths_Å": [1.985, 2.253], "ωB97M-V_bond_orders": [0.2, 0.07]}], "ωB97M-V_charges_e": {"Cu": 1.42, "NO₃, on average": -0.83, "H₂O, on average": 0.03}, "ωB97M-V_spin_on_the_centre": 0.77, "most_positive_proton": {"on": "O", "ωB97M-V_charge_e": 0.426, "B3LYP-D4_bond_length_Å": 0.971}, "ωB97M-V_levels_eV": {"highest filled": -10.386, "lowest empty": -1.049}, "ωB97M-V_dipole_D": 10.27, "ωB97M-V_SMD_solvation_energy_kJ_per_mol": -212.2, "B3LYP-D4_zero_point_energy_kJ_per_mol": 255.1, "symmetry_number": 1, "searched": {"relaxations by the learned potential": 616, "constitutions ranked by DFT": 46, "forms that DFT began to relax": 18}, "other_forms": [{"form": "[Cu(NO₃)₃(H₂O)]⁻", "spin": "doublet", "shape": "square pyramidal", "donors": {"O of NO₃": 4, "H₂O": 1}, "free_energy_above_it_with_no_outer_waters_kJ_per_mol": {"ωB97M-V": -2.2, "PBE0-D3(BJ)": -1.8, "r²SCAN-D4": -1.1, "LC-ωPBE-D3(BJ)": -7.5}}, {"form": "[Cu(NO₃)₃(H₂O)]⁻", "spin": "doublet", "shape": "octahedral", "donors": {"O of NO₃": 5, "H₂O": 1}, "free_energy_above_it_with_no_outer_waters_kJ_per_mol": {"ωB97M-V": 1.9, "PBE0-D3(BJ)": -0.6, "r²SCAN-D4": 1.2, "LC-ωPBE-D3(BJ)": -3.3}}], "B3LYP-D4_harmonic_wavenumbers_cm⁻¹": "30 34 37 46 60 65 73 78 99 103 127 130 153 164 175 196 214 228 238 290 295 398 408 472 496 709 728 731 744 758 764 770 823 824 825 836 1074 1088 1092 1311 1312 1338 1466 1484 1502 1566 1585 3516 3614 3756 3832", "B3LYP-D4_atoms_Å": "Cu 0.000 0.000 0.000; O 1.918 0.587 0.307; N 2.704 0.080 1.188; O 3.778 0.643 1.393; O 2.367 -0.948 1.798; O 0.279 1.233 -2.366; N -0.145 2.159 -1.661; O -0.396 1.912 -0.420; O -0.338 3.296 -2.083; O -1.882 -0.391 -0.660; N -2.635 -1.363 -0.293; O -2.164 -2.294 0.383; O -3.816 -1.338 -0.633; O 0.494 -1.922 0.046; O -0.596 0.245 2.159; H -1.442 -0.188 2.358; H 1.133 -2.008 0.784; H -0.334 -2.385 0.304; H 0.050 -0.200 2.733", "forms_compared_with_outer_waters": {"about": "Each is from its own search, and as DFT left it. Their free energies are by ωB97M-V and the learned potential's vibrations, and are unsure by about 10 kJ/mol. ", "forms": [{"form": "[Cu(NO₃)₃(H₂O)₃]⁻", "spin": "doublet", "shape": "octahedral", "donors": {"O of NO₃": 3, "H₂O": 3}, "free_energy_kJ_per_mol": 0}, {"form": "[Cu(NO₃)₃(H₂O)]⁻", "spin": "doublet", "shape": "square pyramidal", "donors": {"O of NO₃": 4, "H₂O": 1}, "free_energy_kJ_per_mol": 11}, {"form": "[Cu(NO₃)₃(H₂O)₂]⁻", "spin": "doublet", "shape": "square pyramidal", "donors": {"O of NO₃": 3, "H₂O": 2}, "free_energy_kJ_per_mol": 20}]}, "its_clusters_with_outer_waters": [{"its_form_in_this_cluster": {"form": "[Cu(NO₃)₃(H₂O)₃]⁻", "spin": "doublet", "shape": "octahedral", "donors": {"O of NO₃": 3, "H₂O": 3}}, "hydrogen_bonds_given_to_the_outer_waters": 3, "hydrogen_bonds_taken_from_them": 9, "ωB97M-V_charge_on_them_e": -0.02, "B3LYP-D4_bonds_to_the_centre_Å": {"O of NO₃": [2.05, 2.38, 2.404], "H₂O": [1.972, 1.988, 2.012]}, "ωB97M-V_chemical_potential_less_that_with_no_outer_waters_kJ_per_mol": -19.9}], "the_first_cluster's_B3LYP-D4_atoms_Å": "Cu 0.000 0.000 0.000; O 1.675 1.001 -1.404; N 1.667 0.849 -2.642; O 1.885 1.824 -3.395; O 1.438 -0.279 -3.142; O 0.533 3.144 0.732; N 1.242 2.327 1.350; O 0.839 1.124 1.495; O 2.323 2.647 1.846; O -1.396 -0.967 1.668; N -1.843 -2.092 1.337; O -3.077 -2.233 1.158; O -1.065 -3.051 1.178; O 1.274 -1.448 0.572; O -1.310 1.429 -0.361; O -0.609 -1.175 -1.483; H 1.822 -1.798 -0.204; H 0.718 -2.191 0.886; H -1.557 1.640 -1.324; H -0.901 2.246 0.000; H 0.048 -1.065 -2.203; H -1.518 -1.089 -1.916; O 0.748 0.980 -5.898; H 0.637 1.740 -6.489; H 1.231 1.331 -5.122; O -1.108 4.671 -2.999; H -0.200 4.561 -2.616; H -0.963 4.971 -3.910; O 3.580 -0.164 1.750; H 3.341 0.768 1.892; H 2.734 -0.590 1.505; O -3.753 -3.466 -1.315; H -3.558 -3.151 -0.408; H -4.709 -3.627 -1.322; O -2.095 2.148 -2.716; H -1.898 1.590 -3.513; H -1.759 3.061 -2.900; O -1.760 0.472 -4.805; H -0.848 0.514 -5.176; H -1.845 -0.369 -4.321; O -4.509 0.892 -2.107; H -4.413 0.767 -1.133; H -3.780 1.510 -2.334; O -3.882 0.557 0.576; H -3.742 -0.381 0.809; H -2.978 0.890 0.398; O -2.892 -1.257 -2.729; H -3.529 -0.525 -2.536; H -3.274 -2.060 -2.301; O 4.872 -0.637 -0.625; H 4.491 -0.415 0.262; H 5.709 -1.088 -0.438; O 1.353 4.208 -1.886; H 1.631 3.407 -2.376; H 1.166 3.889 -0.984; O 2.770 -2.188 -1.444; H 3.592 -1.686 -1.214; H 2.348 -1.656 -2.146"}, {"species": "[Cu(NO₃)₃]²⁻", "spin": "singlet", "coordination_number": 3, "shape": "distorted trigonal planar", "bonds_to_the_centre": [{"donor": "O of NO₃", "B3LYP-D4_lengths_Å": [2.001, 2.003, 2.191], "ωB97M-V_bond_orders": [0.16, 0.16, 0.09]}], "ωB97M-V_charges_e": {"Cu": 0.73, "NO₃, on average": -0.91}, "ωB97M-V_levels_eV": {"highest filled": -8.357, "lowest empty": 0.821}, "ωB97M-V_dipole_D": 2.88, "ωB97M-V_SMD_solvation_energy_kJ_per_mol": -647.3, "B3LYP-D4_zero_point_energy_kJ_per_mol": 118.9, "symmetry_number": 6, "searched": {"relaxations by the learned potential": 308, "constitutions ranked by DFT": 8, "forms that DFT began to relax": 9}, "other_forms": [{"form": "[Cu(NO₃)₃(H₂O)]²⁻", "spin": "singlet", "shape": "tetrahedral", "donors": {"O of NO₃": 3, "H₂O": 1}, "free_energy_above_it_with_no_outer_waters_kJ_per_mol": {"ωB97M-V": 7.1, "PBE0-D3(BJ)": 5.0, "r²SCAN-D4": 4.6, "LC-ωPBE-D3(BJ)": 10.7}}], "B3LYP-D4_harmonic_wavenumbers_cm⁻¹": "11 15 20 24 36 41 44 77 80 101 108 112 177 219 297 725 729 731 743 756 758 818 819 828 1089 1091 1102 1324 1332 1346 1425 1448 1450", "B3LYP-D4_atoms_Å": "Cu 0.000 0.000 0.000; O 1.374 2.441 0.533; N 2.259 1.659 0.146; O 1.944 0.454 -0.137; O 3.442 2.009 0.026; O -1.070 0.924 -1.674; N -1.033 0.091 -2.627; O -0.447 -0.998 -2.452; O -1.574 0.368 -3.710; O -2.072 0.837 1.771; N -2.163 -0.402 1.744; O -1.321 -1.073 1.056; O -3.044 -1.012 2.367", "its_clusters_with_outer_waters": [{"its_form_in_this_cluster": {"form": "[Cu(NO₃)₃(H₂O)]²⁻", "spin": "singlet", "shape": "tetrahedral", "donors": {"O of NO₃": 3, "H₂O": 1}}, "hydrogen_bonds_given_to_the_outer_waters": 2, "hydrogen_bonds_taken_from_them": 8, "ωB97M-V_charge_on_them_e": -0.25, "B3LYP-D4_bonds_to_the_centre_Å": {"O of NO₃": [2.04, 2.092, 2.271], "H₂O": [2.127]}, "ωB97M-V_chemical_potential_less_that_with_no_outer_waters_kJ_per_mol": -5.8}], "the_first_cluster's_B3LYP-D4_atoms_Å": "Cu 0.000 0.000 0.000; O 0.209 2.737 -1.294; N 1.358 2.279 -1.184; O 1.556 1.197 -0.553; O 2.342 2.865 -1.678; O -0.130 -0.812 -2.117; N -1.128 -1.111 -2.803; O -1.955 -1.956 -2.390; O -1.299 -0.570 -3.922; O -2.656 1.190 -1.120; N -2.869 0.698 -0.008; O -1.913 0.384 0.754; O -4.043 0.484 0.393; O -5.428 -3.453 -0.362; H -5.253 -2.922 -1.180; H -6.381 -3.371 -0.208; O -3.794 -2.191 1.441; H -3.918 -1.256 1.184; H -4.444 -2.684 0.881; O 1.884 5.014 -3.438; H 1.380 5.703 -2.979; H 1.997 4.301 -2.771; O -1.353 2.256 -3.742; H -1.220 1.293 -3.863; H -0.927 2.446 -2.885; O -4.809 -1.940 -2.587; H -3.836 -1.888 -2.499; H -5.134 -1.034 -2.351; O -5.659 0.593 -1.958; H -5.135 1.117 -2.610; H -5.164 0.672 -1.117; O 0.294 3.799 -5.425; H -0.301 3.230 -4.890; H 0.854 4.249 -4.755; O -3.872 -0.733 -5.110; H -4.385 -1.242 -4.451; H -2.957 -0.778 -4.760; O -4.213 1.836 -4.013; H -4.127 0.977 -4.486; H -3.286 2.082 -3.808; O -1.623 -1.783 3.295; H -2.395 -1.992 2.730; H -1.843 -0.932 3.702; O -1.615 -3.305 0.023; H -1.678 -2.860 -0.848; H -2.360 -2.919 0.538; O 0.243 -1.734 1.207; H -0.316 -2.398 0.724; H -0.277 -1.613 2.036"}], "run_times": ["a search by a learned potential (OrbMol-v2, with a cheap continuum), with single points and forces by B3LYP-D4 in C-PCM water in PySCF, 2 runs (19 to 22 atoms): 589 to 1,030 s each on 16 vCPUs (AMD EPYC).", "relaxation of the likeliest forms by B3LYP-D4 in C-PCM water, in PySCF, 2 runs (22 atoms): 1,299 to 1,765 s each on 16 vCPUs (AMD EPYC).", "a search by a learned potential (OrbMol-v2, with a cheap continuum and a closed-shell stand-in for the centre), with single points and forces by B3LYP-D4 in C-PCM water in PySCF (22 atoms): 1,994 s on 16 vCPUs (AMD EPYC).", "a search by a learned potential (OrbMol-v2, with a cheap continuum), with single points by B3LYP-D4 in C-PCM water in PySCF (3 atoms): 18 s on 8 vCPUs (AMD EPYC).", "relaxation of the likeliest forms by B3LYP-D4 in C-PCM water, in PySCF (3 atoms): 17 s on 4 vCPUs (AMD EPYC).", "vibrations by B3LYP-D4 in C-PCM water, in PySCF, 2 runs (2 to 3 atoms): 5 to 7 s each on 4 vCPUs (AMD EPYC).", "def2-TZVPD single points in PySCF, in four functionals in SMD water, and in ωB97M-V also in C-PCM and a vacuum, 9 runs (2 to 16 atoms): 5 to 1,208 s each on 4 vCPUs (AMD EPYC, Intel Xeon).", "def2-TZVPD single points in PySCF, in four functionals in SMD water, and in ωB97M-V also in C-PCM and a vacuum, 3 runs (19 to 22 atoms): 680 to 1,195 s each on 8 vCPUs (AMD EPYC, Intel Xeon).", "vibrations by B3LYP-D4 in C-PCM water, in PySCF, 5 runs (13 to 19 atoms): 208 to 1,064 s each on 16 vCPUs (AMD EPYC).", "a search for forms with more bound waters by a learned potential (OrbMol-v2, with a cheap continuum), with single points by B3LYP-D4 in C-PCM water in PySCF (22 atoms): 158 s on 8 vCPUs (Intel Xeon).", "a search of outer waters by a learned potential (OrbMol-v2, with a cheap continuum), 5 runs (49 to 58 atoms): 656 to 1,452 s each on 32 vCPUs (AMD EPYC, Intel Xeon).", "relaxation with outer waters by B3LYP-D4 in C-PCM water, in PySCF, 6 runs (52 to 58 atoms): 1,555 to 3,868 s each on 32 vCPUs (AMD EPYC, Intel Xeon).", "a search of outer waters by a learned potential (OrbMol-v2, with a cheap continuum), with a closed-shell stand-in for the centre, 3 runs (52 to 58 atoms): 999 to 1,692 s each on 32 vCPUs (AMD EPYC).", "def2-TZVPD single points in PySCF, in three functionals in SMD water, 5 runs (49 to 58 atoms): 865 to 2,166 s each on 32 vCPUs (AMD EPYC, Intel Xeon).", "vibrations with outer waters by B3LYP-D4 in C-PCM water, in PySCF, 7 runs (49 to 58 atoms): 2,540 to 5,021 s each on 32 vCPUs (AMD EPYC, Intel Xeon).", "relaxation of the likeliest forms by B3LYP-D4 in C-PCM water, in PySCF (19 atoms): 776 s on 8 vCPUs (AMD EPYC).", "relaxation with outer waters by B3LYP-D4 in C-PCM water, in PySCF, 2 runs (49 to 52 atoms): 1,215 to 1,392 s each on 16 vCPUs (AMD EPYC, Intel Xeon).", "relaxation by B3LYP-D4 in C-PCM water, in PySCF (2 atoms): 17 s on 4 vCPUs (AMD EPYC)."]}